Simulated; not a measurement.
{"formula": "Ni3PtN", "space_group": "Pm-3m", "property": "magnetic moments under pressure", "method": {"name": "r²SCAN, from cells of slightly less and more volume with the shape and atoms relaxed, at 0 K", "program": "dft", "known_error": "In our tests of r²SCAN on three strongly magnetic metals, the net moment's fall with pressure was within 12% of the measured one in two of them, but three times too small in YFe₂, and in 29 crystals whose d ln m/d ln V was 1 or more, another meta-GGA found no magnetic order in half, and typically differed by a factor of two in the rest."}, "notes": ["The values leave out spin–orbit coupling."], "caution": "The crystal's structure or ground state is in some doubt; see the notes after the results.", "structure": {"cell": {"a": 3.772}, "sites": [["Ni", "3c", 0, 0.5, 0.5], ["Pt", "1a", 0, 0, 0], ["N", "1b", 0.5, 0.5, 0.5]], "relaxed_in": "r²SCAN", "starting_structure": "a calculated one from the Alexandria database"}, "values": {"log_moment_slope_with_log_volume": 1.94, "hydrostatic_bulk_modulus_GPa": 240}, "ground_state": {"method": "r²SCAN", "program": "dft", "energy_above_hull_meV_per_atom": 42, "magnetic_order": "ferromagnetic"}, "notes_on_the_results": {"notes": ["With 2% less and more volume (steps of 0.02 in ln V), and the shape and atoms relaxed, in the same magnetic order, the pressure changes by +5.02 and −4.56 GPa, which is a bulk modulus of 240 GPa.", "The integral of the spin density's size, which is 0.35 μB per atom, changes by −4.39% when squeezed and by +3.36% when stretched, so d ln m/d ln V is 1.94. The net moment changes by −0.061 and +0.044 μB per formula unit.", "The remaining notes are on the crystal's structure and ground state.", "DFT often gives a metal weak moments that the real one lacks, so this one's may not be real."]}, "run_times": {"this_property": ["r²SCAN relaxation in a fixed cell, 3 runs (5 atoms, 1,458 k-points, spin-polarised, 1 step): 16 to 27 s each on 4 vCPUs (Intel Xeon), summing to 69 s."]}}